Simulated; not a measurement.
{"material": "amorphous As₄₇Se₅₃", "nominal_atomic_percent": {"As": 47.0, "Se": 53.0}, "how_its_cells_were_made": "A learned potential (a NEP) cooled 6 melts of about 100 atoms (starting temperature 1200 K) at 0.7 K/ps, under 0.3 GPa, and another, PET-MAD, annealed them. VASP, in r²SCAN+rVV10 without spin, then relaxed each glass's atoms and volume at 0 K. The melts were cooled under a load, which was chosen to bring six trial glasses near their measured densities. So fast a quench leaves more disorder than a real glass has, and the composition may really crystallise or unmix.", "cell": "Number 5 of 6. One cell's values scatter about the glass's.", "atoms_in_the_cell": {"As": 46, "Se": 52}, "structure": {"method": "A learned potential's quench, last relaxed in r²SCAN+rVV10 by our DFT code.", "cubic_cell_side_angstrom": 14.05, "positions_angstrom": {"As": [[0.78, 7.3, 10.91], [5.38, 13.08, 0.93], [3.63, 8.8, 3.04], [13.96, 4.62, 2.54], [7.4, 6.62, 13.23], [7.51, 6.98, 6.6], [5.85, 3.49, 7.04], [10.27, 8.44, 5.24], [6.46, 1.3, 3.81], [8.14, 11.21, 7.35], [9.48, 9.24, 3.03], [12.76, 5.37, 8.25], [9.55, 6.36, 10.3], [3.04, 8.04, 7.9], [10.94, 12.11, 4.97], [6.75, 10.15, 13.68], [2.93, 9.49, 13.64], [12.19, 1.87, 3.56], [11.87, 3.53, 1.72], [11.31, 10.7, 2.29], [10.65, 2.48, 11.66], [5.85, 6.34, 4.88], [4.13, 13.05, 4.54], [13.73, 8.61, 9.0], [2.74, 0.85, 9.69], [12.25, 12.04, 13.67], [10.84, 13.1, 10.42], [3.23, 11.83, 11.09], [4.37, 7.08, 1.3], [3.52, 1.19, 5.56], [1.2, 11.56, 5.11], [7.22, 3.19, 10.21], [6.23, 7.19, 8.72], [11.08, 5.88, 13.61], [1.1, 1.21, 4.84], [10.19, 5.18, 3.26], [6.27, 3.16, 13.87], [13.55, 1.67, 8.86], [12.46, 3.81, 6.27], [9.87, 12.97, 7.08], [6.31, 13.89, 8.5], [9.4, 3.36, 4.79], [2.91, 4.23, 0.48], [12.86, 1.64, 0.16], [14.02, 8.02, 2.82], [12.58, 9.7, 0.41]], "Se": [[1.59, 9.9, 8.4], [1.28, 2.85, 1.58], [9.89, 1.25, 3.63], [1.21, 9.47, 11.91], [0.3, 6.41, 0.98], [0.76, 3.09, 6.41], [6.74, 7.4, 1.45], [4.15, 1.84, 3.31], [7.33, 11.97, 9.55], [8.14, 1.48, 8.73], [10.44, 1.25, 13.67], [0.56, 3.62, 9.89], [1.87, 7.63, 4.21], [12.25, 4.29, 12.18], [4.99, 9.14, 12.33], [5.06, 9.27, 8.52], [11.63, 6.47, 4.68], [11.44, 2.32, 7.93], [4.12, 5.0, 2.43], [2.83, 6.66, 9.92], [10.72, 7.65, 11.98], [4.07, 2.18, 13.89], [2.14, 12.7, 3.19], [11.68, 12.13, 8.43], [5.63, 5.14, 12.55], [8.12, 8.25, 9.84], [12.98, 0.16, 2.04], [12.52, 0.92, 11.01], [4.48, 13.94, 11.07], [3.36, 11.47, 6.19], [0.18, 13.5, 6.22], [5.9, 10.81, 1.78], [10.79, 6.77, 8.25], [7.18, 1.72, 12.13], [12.05, 10.05, 5.67], [1.92, 2.39, 11.37], [0.61, 10.02, 1.63], [8.91, 4.8, 13.75], [7.97, 4.77, 7.37], [5.13, 8.64, 4.9], [8.76, 11.26, 4.14], [2.71, 11.89, 13.48], [1.33, 12.97, 10.13], [7.22, 0.46, 1.66], [4.31, 5.22, 6.42], [4.96, 3.29, 9.32], [6.86, 12.95, 6.26], [7.23, 3.59, 3.72], [0.04, 7.05, 7.2], [6.6, 12.51, 12.98], [11.89, 11.23, 11.44], [10.03, 11.87, 0.6]]}}, "density": {"method": "The volume that VASP's r²SCAN+rVV10 gave after the learned potential's quench.", "known_error": "It was about 4% under the measured density in 32 chalcogenide glasses and films.", "g_per_cm3": 4.52}, "thermal_conductivity": {"method": "Calculated by the harmonic theory of Allen and Feldman, in r²SCAN+rVV10 without spin, by our plane-wave PAW DFT code. That relaxed the cell's atoms again at its volume, to 0.003 eV/Å, and found its force constants by perturbation theory, at 300 eV and Γ. They were interpolated to 4×4×4 wavevectors, with the long-ranged forces of the Born charges. A mode's diffusivity sums its couplings to the others by the heat flux, and we gave that sum's delta function a Gaussian's standard deviation of 0.4 meV, which is four spacings of the lower half of the modes. The modes have Bose–Einstein statistics, and the structure is frozen at every temperature. Anharmonicity, the long free paths of sound waves, any electrons' heat and a film's interfaces are left out.", "known_error": "It usually reads low, and it failed its check on changes. For about 35 chalcogenide glasses and films at room temperature, it gave a median of about 0.75 of the measured value, and 0.6 to 1.15 for eight in ten. Most bulk selenides read about 0.7, as did Ge₂Sb₂Te₅, the best-measured film, while one laboratory's films and two Te-rich glasses mostly read high. It followed the changes among bulk Ge–Ga–Se glasses, but among like tellurides it did worse than assuming none. Other temperatures are unchecked, and many such glasses soften or crystallise below 600 K.", "at_300_k_w_per_m_k": 0.157, "along_x_y_and_z_at_300_k_w_per_m_k": [0.165, 0.154, 0.151], "by_temperature_w_per_m_k": {"100 K": 0.14, "150 K": 0.149, "200 K": 0.154, "250 K": 0.156, "300 K": 0.157, "400 K": 0.158, "500 K": 0.159, "600 K": 0.159}}, "dielectric_response": {"method": "Perturbation theory in r²SCAN+rVV10 by our DFT code, on one shifted k-point, with the ions' part from the harmonic modes at Γ. One soft mode can dominate that part in a cell.", "known_error": "These weren't checked against measurements, and defect levels in a quenched cell's gap can inflate them. In 99 chalcogenide cells the electronic constant was a median 6% above that of a method in VASP, and the static one 9%.", "electronic_dielectric_constant": 9.24, "static_dielectric_constant": 12.9, "mean_born_charges_e": {"As": 1.33, "Se": -1.18}}, "run_times": ["r²SCAN+rVV10 relaxation, perturbation theory with a field and Allen–Feldman sums in our DFT code (98 atoms): 1,040 s on 16 vCPUs (AMD EPYC)."]}